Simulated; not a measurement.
{"formula": "Mn2CrO4", "space_group": "C2/c", "property": "altermagnetism and spin splitting", "method": {"name": "r²SCAN+U (U = 1.7 eV on Mn and 1 eV on Cr)", "program": "dft", "known_error": "Its classing of a given order agreed with a second analysis for all 137 antiferromagnets in our tests, and r²SCAN overstated the largest splitting by 40% in the one metal that we set against photoemission (Yang et al., arXiv:2405.12575)."}, "notes": ["These values belong to the calculated collinear order, which may well not be the real one, and another order would have others.", "A mean splitting is over a k-mesh with points where symmetry allows no splitting, which in our tests made it typically 5% too low, and can hide most of a small one.", "The remaining notes are on the crystal's structure and ground state.", "In our tests on oxides, the gap in r²SCAN with a U missed measured ones by 0.5 eV on average, and was about as often too wide as too narrow.", "r²SCAN+U can choose the wrong magnetic order, or give one to a crystal that really has none."], "values": {"is_altermagnet": true, "largest_spin_moment_within_a_sphere_μB": 4.0, "wave_type": "d", "mean_splitting_in_the_top_1_eV_of_filled_states_eV": 0.047, "mean_splitting_in_the_bottom_1_eV_of_empty_states_eV": 0.053, "largest_splitting_in_those_filled_states_eV": 0.301, "is_clearly_below_other_sorts_of_order": null, "best_other_order_less_best_altermagnet_meV_per_magnetic_atom": 3.9}, "structure": {"cell": {"a": 8.242, "b": 8.425, "c": 5.975, "beta": 132.25}, "sites": [["Mn", "4c", 0.25, 0.25, 0], ["Mn", "4e", 0, 0.3809, 0.25], ["Cr", "4a", 0, 0, 0], ["O", "8f", 0.0181, 0.2354, -0.001], ["O", "8f", 0.2201, 0.0154, 0.954]], "relaxed_in": "r²SCAN+U (U = 1.7 eV on Mn and 1 eV on Cr)", "starting_structure": "a calculated one from the Materials Project"}, "ground_state": {"method": "r²SCAN+U", "program": "dft", "energy_above_hull_meV_per_atom": 7, "magnetic_order": "antiferromagnetic"}, "notes_on_the_results": {"notes": ["In the calculated order, spins are opposed in all of the Cr–Mn1 pairs at 2.95 Å and in all of the Cr–Cr pairs at 2.99 Å. An element's sites are numbered as they come in the structure. The real crystal's pattern can be another.", "It is an altermagnet, of d-wave type. No translation or inversion takes one spin's atoms to the other's, but a glide reflection does. So the two spins' bands are split, with a sign that changes across two surfaces through Γ. Of the orders that were searched, the best that isn't an altermagnet lies 3.9 meV per Mn or Cr atom higher. An order that alternates from cell to cell is no altermagnet. For each of the 5 distinct ways to double the cell, the one that is most like this order was also run, with no atom moved from this order's own relaxed structure. The lowest of those, which alternates across the (1 1 −1) planes, lies 5.6 meV per Mn or Cr atom higher. The energy that is given for the best other order counts the lowest of the doubled cells too.", "The splittings leave out spin–orbit coupling, and are between each band and the same band of the other spin at its k-point. The largest splitting found in the top 1 eV of the filled states is 0.30 eV, between −1.24 and −0.94 eV from the valence top, at a point near k = (0.43, 0.43, −0.29). Bands are paired in order of energy, which understates a splitting where they cross. Here k is in the reciprocal axes of the conventional cell."]}, "run_times": {"this_property": ["r²SCAN+U single point, 6 runs (spin-polarised): from 20 s to 41 s (both of those: 28 atoms, 64 k-points) on 16 vCPUs (AMD EPYC), summing to 3.2 min."]}}